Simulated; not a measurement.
{"formula": "BaAs2", "space_group": "Pc", "property": "piezoelectric response", "method": {"name": "r²SCAN+rVV10, from the Berry phases and stresses of strained cells, the Born charges and the vibrations at Γ, at 0 K, with the response to a field in r²SCAN", "program": "dft", "known_error": "In our tests of r²SCAN on three crystals like wurtzite, d₃₃ was 2 to 20% from the measured one, and a soft crystal's coefficients, or those whose electrons' and atoms' parts largely cancel, can be much further off."}, "notes": ["The coefficients are the independent ones of one domain, in Voigt's notation, with x along a and y in the plane of a and b. e is for a held strain, and d for a free crystal. Both change sign in the inverted crystal."], "caution": "The crystal's structure or ground state is in some doubt; see the notes after the results.", "structure": {"cell": {"a": 6.58, "b": 12.606, "c": 8.099, "beta": 127.96}, "sites": [["Ba", "2a", 0, 0.0771, 0], ["Ba", "2a", 0.2791, 0.2741, 0.5697], ["Ba", "2a", 0.5516, 0.4163, 0.2027], ["As", "2a", 0.1051, 0.4885, 0.2394], ["As", "2a", 0.4305, 0.0777, 0.9055], ["As", "2a", 0.5727, 0.1083, 0.4622], ["As", "2a", 0.7189, 0.155, 0.2526], ["As", "2a", 0.8529, 0.3439, 1.0026], ["As", "2a", 0.898, 0.3467, 0.7138]], "relaxed_in": "r²SCAN+rVV10", "starting_structure": "a measured one from the Crystallography Open Database"}, "values": {"largest_longitudinal_e_C_per_m2": 0.25, "largest_longitudinal_d_pC_per_N": 5.7, "largest_shear_d_pC_per_N": 11.0, "size_of_hydrostatic_d_pC_per_N": 0.6, "largest_longitudinal_g_mV_m_per_N": 35.3, "largest_thickness_coupling_k2_percent": 0.6, "largest_shear_thickness_coupling_k2_percent": 1.6, "largest_clamped_film_e31f_C_per_m2": 0.33, "largest_harvesting_figure_GPa": 0.57, "e_C_per_m2": {"e11": 0.03, "e12": -0.05, "e13": -0.02, "e15": -0.14, "e24": 0.04, "e26": -0.08, "e31": -0.11, "e32": -0.09, "e33": 0.22, "e35": 0.17}, "d_pC_per_N": {"d11": 0.3, "d12": -0.7, "d13": -0.3, "d15": -5.7, "d24": 2.5, "d26": -5.0, "d31": -2.1, "d32": -2.8, "d33": 5.0, "d35": 7.2}, "elastic_constants_GPa": {"C11": 70.0, "C12": 24.2, "C13": 27.1, "C22": 59.4, "C23": 22.0, "C33": 69.7, "C44": 22.2, "C55": 24.5, "C66": 17.7, "C15": -5.1, "C25": 1.6, "C35": -1.5, "C46": 2.8}}, "ground_state": {"method": "r²SCAN+rVV10", "program": "dft", "energy_above_hull_meV_per_atom": 0, "magnetic_order": "none"}, "notes_on_the_results": {"notes": ["The longitudinal e is largest in size along (x, y, z) = (0.21, 0.00, 0.98), at +0.25 C/m². Of that, +0.06 comes from the electrons with the atoms held, and +0.19 from the atoms' shifts, to which the vibration at 103 cm⁻¹ (56% As and 44% Ba, by kinetic energy) gives +0.15.", "A plate's most nearly longitudinal thickness vibration has a coupling k² of up to 0.6%, with the plate's normal along (x, y, z) = (0.23, 0.00, 0.97). Along it, the static permittivity with the cell held is 18.0, and the stiffness against stretching is 69 GPa. A shear thickness vibration's k² is up to 1.6%, with the normal along (x, y, z) = (−0.32, 0.00, 0.95). Its motion is along (x, y, z) = (0.92, 0.00, 0.39), with an e of 0.27 C/m² in size and a stiffness at zero field of 24.8 GPa. The static permittivity along that normal is 20.7.", "In a film that its substrate holds in the plane, the transverse coefficient e₃₁,f, which is the charge on its faces for a stretch in the plane, is up to 0.33 C/m² in size, with the film's normal along (x, y, z) = (−0.81, 0.00, 0.59). With that normal, e₃₁,f is +0.33 C/m² for a stretch along (x, y, z) = (0.59, 0.00, 0.81), against +0.04 for one across that. Of the +0.33, +0.07 comes from the electrons with the atoms held, and +0.26 from the atoms' shifts. The harvesting figure e₃₁,f²/ε is up to 0.57 GPa, with the normal along (x, y, z) = (−0.81, 0.00, 0.58), where the film's relative permittivity is 21.4.", "In size, the largest longitudinal d is 5.7 pC/N, along (x, y, z) = (0.21, 0.00, 0.98). The largest voltage coefficient g of a plate with electrodes on its faces, which is d over the free crystal's permittivity, both along its normal, is 35.3 mV m/N, along (x, y, z) = (0.25, 0.00, 0.97). The largest shear coefficient of any cut is 11.0 pC/N in size, with the field along (x, y, z) = (−0.35, 0.00, 0.94), and the shear in a plane that contains the field. The hydrostatic coefficient, which is the polarisation that an equal pressure on all sides gives, is 0.6 pC/N in size.", "The remaining notes are on the crystal's structure and ground state.", "At its size, the gap in r²SCAN+rVV10 is typically 20 to 40% too narrow, by our tests, and can be under half the real one."]}, "run_times": {"this_property": ["r²SCAN+rVV10 finite-difference Γ-point phonons with their ground state (18 atoms, 80 k-points): 16 min on 16 vCPUs (AMD EPYC).", "r²SCAN DFPT permittivity and Born charges with their ground state (18 atoms, 80 k-points, 196-point k-mesh for the density and further k-points of its own for the field's response): 9.9 min on 16 vCPUs (AMD EPYC).", "r²SCAN+rVV10 single point with Berry-phase polarisation, 9 runs (18 atoms, 196 k-points): 35 to 72 s each on 16 vCPUs (AMD EPYC), summing to 8.2 min.", "Together these used 9.1 vCPU-hours."]}}